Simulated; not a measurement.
{"formula": "BaZn2GaSn", "space_group": "I4mm", "property": "relaxed structure and formation energy", "method": {"name": "r²SCAN", "program": "dft", "known_error": "On alloys and other crystals with few anions or none in our tests, it missed measured formation enthalpies by 0.05 eV per atom and volumes by 1.5% on average. Its competing phases and elements may have used any of our builds. Put on one zero, their energies agreed within 0.13 meV per atom in nine of ten, but about one magnetic run in fifty ended in another state."}, "notes": ["A learned potential took the relaxation's first steps, and DFT finished it. No distortion of lower symmetry was looked for, except any that an order of spins or orbitals brings, so the crystal may be unstable against one.", "The values with spin–orbit coupling rest on a further run, with no atom moved. All the others leave it out.", "The hull is built from a list of measured and predicted phases of these elements, in the same method. Most of those were relaxed by a learned potential and then loosely by DFT, which in a few left the potential's cell as it was.", "The states at the Fermi level are averaged over about 0.1 eV.", "Our list of phases has no other structure of this formula, so none was compared.", "r²SCAN puts grey tin, the reference for Sn, about 0.1 eV per atom too far below white tin, the metal (against the real difference in Mehl et al., arXiv:2010.07168). So a metal's formation energy can be about 0.1 eV too high for each Sn atom, as our fit to measured intermetallics also finds, with a wide scatter. That changes its energy above the hull only where elemental Sn is a competing phase."], "structure": {"cell": {"a": 4.603, "c": 11.23}, "sites": [["Ba", "2a", 0, 0, 0], ["Zn", "4b", 0, 0.5, 0.2341], ["Ga", "2a", 0, 0, 0.6216], ["Sn", "2a", 0, 0, 0.3714]], "relaxed_in": "r²SCAN", "before_relaxation": {"source": "a calculated one from the Open Quantum Materials Database", "space_group": "I4mm", "cell": {"a": 4.621, "c": 11.355}, "sites": [["Ba", "2a", 0, 0, 0], ["Zn", "4b", 0, 0.5, 0.2351], ["Ga", "2a", 0, 0, 0.6229], ["Sn", "2a", 0, 0, 0.3744]]}}, "values": {"formation_energy_eV_per_atom": -0.434, "energy_above_hull_meV_per_atom": 26, "cohesive_energy_eV_per_atom": 2.65, "band_gap_eV": 0.0, "states_at_fermi_level_per_eV_per_atom": 0.33, "unenhanced_sommerfeld_coefficient_mJ_per_K2_per_mol_of_atoms": 0.77, "density_g_per_cm3": 6.37, "volume_Å3_per_atom": 23.8, "magnetic_order": "none", "formation_energy_with_spin_orbit_eV_per_atom": -0.435, "band_gap_with_spin_orbit_eV": 0.0, "states_at_fermi_level_with_spin_orbit_per_eV_per_atom": 0.33, "dimensions_of_bonding": 3, "is_polar": true, "nearest_neighbours_Å": {"Zn–Ga": 2.63, "Zn–Sn": 2.77, "Ba–Zn": 3.49}, "neighbours": {"Ba": "8 Zn (4 at 3.49 and 4 at 3.77 Å), 4 Ga at 3.53 Å and 4 Sn at 3.56 Å [1 more Sn at 4.17 Å]", "Zn": "2 Ga at 2.63 Å, 2 Sn at 2.77 Å, 4 Zn at 3.25 Å and 4 Ba (2 at 3.49 and 2 at 3.77 Å)", "Ga": "4 Zn at 2.63 Å, 1 Sn at 2.81 Å and 4 Ba at 3.53 Å", "Sn": "4 Zn at 2.77 Å, 1 Ga at 2.81 Å and 4 Ba at 3.56 Å [1 more Ba at 4.17 Å]"}, "lowest_mixture_of_other_formulas": [{"formula": "BaZn13", "space_group": "Fm-3c", "share_of_atoms": 0.28, "formation_energy_eV_per_atom": -0.216, "structure_is_from": "the Materials Project"}, {"formula": "Ba3Zn2Sn4", "space_group": "C2/m", "share_of_atoms": 0.27, "formation_energy_eV_per_atom": -0.663, "structure_is_from": "OQMD"}, {"formula": "BaGa4", "space_group": "I4/mmm", "share_of_atoms": 0.25, "formation_energy_eV_per_atom": -0.509, "structure_is_from": "the Materials Project"}, {"formula": "BaZn2Sn2", "space_group": "P4/nmm", "share_of_atoms": 0.2, "formation_energy_eV_per_atom": -0.467, "structure_is_from": "the Materials Project"}], "energy_above_that_mixture_meV_per_atom": 26}, "notes_on_the_results": {"notes": ["The formation energy is relative to bcc Ba, hcp Zn, α-Ga and grey Sn.", "No lower state came from starting with parallel spins."]}, "run_times": {"relaxation_and_ground_state": ["The learned potential PET-MAD, first guess at the structure, which DFT may not use (5 atoms): 13 s on 4 vCPUs (AMD EPYC).", "r²SCAN single point, 5 runs (5 atoms): from 8 s (75 k-points, spin-polarised) to 19 s (864 k-points) on 4 vCPUs (AMD EPYC), summing to 60 s.", "r²SCAN relaxation (5 atoms, 400 k-points, 5 steps): 15 s on 4 vCPUs (AMD EPYC).", "r²SCAN single point with band energies (5 atoms, 400 k-points, bands at 153 k-points): 25 s on 4 vCPUs (AMD EPYC).", "r²SCAN single point with density of states (5 atoms, 147 k-points, 1,176-point k-mesh for the density of states): 14 s on 4 vCPUs (AMD EPYC).", "r²SCAN+SOC single point with density of states (5 atoms, 147 k-points, 1,176-point k-mesh for the density of states): 14 s on 16 vCPUs (AMD EPYC).", "Together these used 12 vCPU-minutes."]}}